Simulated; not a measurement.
{"title": "The residual resistivity of NiSi2 (fluorite) with Al on sites of Si, 5.8 for each 100 of all its sites, which is 9% of its Si sites", "composition, at.%": {"Ni": 33.3, "Si": 60.9, "Al": 5.8}, "the perfect crystal": "NiSi2 (fluorite), Fm-3m (225)", "series": ["The residual resistivity of NiSi2 (fluorite) with Al on sites of Si", "The residual resistivity of NiSi2 (fluorite) with defects, about 6 for each 100 of all the crystal's sites", "The residual resistivity of silicides with Al on sites of Si, about 6 for each 100 of all the crystal's sites"], "method": "The Kubo–Greenwood formula, summed by our own script on the levels and velocities of plane-wave PAW DFT in VASP 6.6.1, in r²SCAN, PBEsol and LDA, all on structures that PBEsol relaxed at 400 eV on 2×2×2 k-points. Each method has one self-consistent run on each cell, on 8 other inequivalent k-points, at 400 eV, with a Gaussian smearing of 0.1 eV and the PBE PAW datasets Al, Si and Ni. These cells have no spin, since PBEsol, begun with parallel moments, had kept none over 0.15 μB by the end of its relaxation, though its iterations can lose weak ones. A periodic cell conducts perfectly by itself, so each one's conductivity, as a mean over directions, was summed with an added scattering rate η of 0.1 to 0.5 eV (a Lorentzian's half width), and fitted to 1/(ρ + aη) + cη. The result is the cells' mean ρ, and the extrapolation is our own. The atoms are at rest, so it leaves out phonons, as well as grain boundaries, surfaces, spin–orbit coupling and localisation beyond the cell.", "structures found by": "Three supercells of different shapes each had 69 Ni and 138 Si sites. In each, 12 random Si atoms were replaced by Al. Each cell was shaken and relaxed on the learned potential PET-MAD, and PBEsol then relaxed its atoms and its cell. The disorder is frozen in, and wasn't annealed. We didn't calculate whether the crystal would hold so much, or would hold it in this form, so a real film may instead have other defects, clusters or a second phase.", "our tests": "We compared about 680 of our results with about 3 defects for each 100 sites, in PBEsol, with the dilute limit by another method and program, which they needn't match exactly. In hosts with ample carriers, about 530 defects with no spin gave a median of 0.99 times that limit, with four fifths between 0.78 and 1.22 times, and all between 0.3 and 2.5. Another 70 weak scatterers, whose limit is under 5 µΩ·cm, gave 0.8 to 2.3 times, and 34 that were run with spin 0.2 to 1.9. In semimetals and other hosts with few carriers, 46 gave 0.1 to 3.3 times. That leaves out the cases that we call unresolved and ten whose guests lay in another place, and no larger amount was compared. The functionals share these errors, so their spread is no bound on them.", "lab check": "This method narrowly passed its lab check on crystals. r²SCAN (or PBEsol, for three with moments) was off by a factor of 1.32 on average, where our limit for passing is 1.35, against the measured residual resistivities of 21 crystals with 2 to 26% of vacancies or solutes. It gave 0.6 to 1.3 times the measured value, but 3.5 times for one nitride whose perfect crystal is unstable. It put in the right order all ten pairs that differ only in amount, and whose measured values differ by over 20%. None had interstitials or exchanged atoms, and none was of NiAl, TiN, Ru, Mo, Rh or Ir.", "doubts": ["The perfect crystal should give zero, but gives 1.5 µΩ·cm in r²SCAN, 0.89 µΩ·cm in PBEsol and 0.79 µΩ·cm in LDA, as the fit can take low transitions between a crystal's own bands for scattering. This value may be too high by about as much.", "Some of these results are doubtful; see the notes after them."], "the methods' range, as % of their mean": 4, "each element's rough share of the states at the Fermi level within the atoms' spheres, in r²SCAN, %": {"Ni": 67, "Si": 32, "Al": 1}, "the first cell": {"vectors, Å": [[5.36, -8.064, 8.073], [-10.792, -8.121, -2.7], [8.077, -8.092, -10.818]], "atoms, Å": [["Al", 1.28, -20.25, -1.4], ["Al", -1.37, -12.16, -9.47], ["Al", -1.34, -9.46, -6.77], ["Al", 1.33, -4.05, -4.06], ["Al", -1.38, -17.51, 1.31], ["Al", -4.05, -6.76, -4.02], ["Al", -1.4, -12.13, 1.3], ["Al", 1.32, -9.43, 1.32], ["Al", -4.05, -4.06, -1.34], ["Al", 1.33, -12.11, 4.02], ["Al", 1.34, -4.05, 1.34], ["Al", 1.33, -6.74, 4.03], ["Si", 1.31, -14.87, -9.46], ["Si", 4.02, -12.14, -6.78], ["Si", 4.01, -12.14, -9.49], ["Si", 6.71, -9.41, -6.75], ["Si", 6.73, -9.42, -9.44], ["Si", -1.37, -14.85, -9.46], ["Si", 1.32, -17.54, -6.77], ["Si", 4.02, -14.83, -4.06], ["Si", 4.02, -14.83, -6.79], ["Si", 6.69, -12.1, -4.07], ["Si", 6.7, -12.13, -6.78], ["Si", -1.37, -17.54, -6.77], ["Si", -1.38, -17.55, -9.46], ["Si", 1.34, -14.85, -6.76], ["Si", 4.01, -17.52, -4.08], ["Si", 6.73, -14.81, -1.4], ["Si", 6.7, -14.82, -4.08], ["Si", 9.41, -12.11, -1.4], ["Si", 9.4, -12.12, -4.09], ["Si", 1.32, -17.54, -4.07], ["Si", 6.71, -17.51, -1.42], ["Si", 4.01, -6.74, -6.75], ["Si", 9.4, -14.8, -1.4], ["Si", 1.31, -20.24, -4.08], ["Si", 4.0, -17.54, -1.37], ["Si", 1.32, -9.46, -6.76], ["Si", -1.38, -14.84, -6.77], ["Si", 1.35, -12.16, -4.05], ["Si", 1.33, -12.16, -6.77], ["Si", 4.02, -9.43, -4.06], ["Si", 4.0, -9.43, -6.78], ["Si", -4.07, -14.85, -6.76], ["Si", -4.07, -14.85, -9.47], ["Si", -1.37, -12.14, -6.77], ["Si", 1.32, -14.84, -4.08], ["Si", 4.02, -12.13, -1.36], ["Si", 4.02, -12.13, -4.08], ["Si", 6.72, -9.43, -1.37], ["Si", 6.71, -9.43, -4.08], ["Si", -1.37, -14.84, -4.08], ["Si", 1.3, -17.54, -1.4], ["Si", 3.99, -14.86, 1.3], ["Si", 4.01, -14.83, -1.39], ["Si", 6.7, -12.13, 1.32], ["Si", 6.71, -12.12, -1.38], ["Si", -1.37, -17.52, -1.39], ["Si", -1.4, -17.52, -4.1], ["Si", 1.33, -14.83, -1.38], ["Si", 6.7, -14.82, 1.29], ["Si", -6.77, -12.15, -6.75], ["Si", 9.41, -12.11, 1.3], ["Si", -4.06, -9.45, -6.75], ["Si", -4.08, -12.16, -6.78], ["Si", -1.36, -9.45, -4.08], ["Si", 1.33, -6.74, -4.06], ["Si", -1.37, -12.14, -4.07], ["Si", 1.35, -9.43, -1.37], ["Si", 1.33, -9.45, -4.06], ["Si", 4.06, -6.72, -1.37], ["Si", 4.0, -6.75, -4.05], ["Si", -4.05, -12.15, -4.07], ["Si", -1.39, -14.84, -1.39], ["Si", 1.31, -12.12, 1.34], ["Si", 1.32, -12.14, -1.39], ["Si", 4.03, -9.42, 1.32], ["Si", 4.03, -9.43, -1.37], ["Si", -4.09, -14.87, -1.39], ["Si", -4.08, -14.84, -4.08], ["Si", -1.39, -12.16, -1.38], ["Si", 1.31, -14.82, 1.33], ["Si", 4.03, -12.14, 4.04], ["Si", 4.01, -12.13, 1.31], ["Si", 6.72, -9.43, 4.03], ["Si", 6.7, -9.41, 1.31], ["Si", -1.4, -14.83, 1.3], ["Si", -6.75, -9.45, -4.08], ["Si", -4.07, -9.43, -4.06], ["Si", -1.34, -6.79, -1.34], ["Si", -1.36, -6.76, -4.07], ["Si", 1.33, -4.05, -1.35], ["Si", -4.08, -12.14, -1.39], ["Si", -1.37, -9.47, 1.32], ["Si", -1.38, -9.43, -1.39], ["Si", 1.34, -6.74, 1.35], ["Si", 1.32, -6.74, -1.36], ["Si", -6.76, -12.14, -1.38], ["Si", -6.77, -12.16, -4.07], ["Si", -4.06, -9.46, -1.36], ["Si", 1.33, -9.44, 4.01], ["Si", 4.03, -6.75, 4.05], ["Si", 4.04, -6.73, 1.32], ["Si", -4.07, -12.15, 1.34], ["Si", -1.37, -14.82, 4.02], ["Si", 4.02, -9.44, 6.76], ["Si", 4.03, -9.43, 4.03], ["Si", -4.07, -14.83, 4.06], ["Si", -4.09, -14.84, 1.32], ["Si", -1.36, -12.13, 4.01], ["Si", -9.45, -9.46, -4.06], ["Si", -6.76, -6.77, -1.33], ["Si", -6.77, -9.48, -1.35], ["Si", 4.02, -14.86, -9.48], ["Si", -4.06, -6.74, -1.37], ["Si", -1.34, -4.06, 1.36], ["Si", -1.36, -4.03, -1.33], ["Si", -9.45, -9.49, -1.34], ["Si", -4.07, -9.45, 1.33], ["Si", 6.71, -14.81, -6.77], ["Si", -1.39, -6.75, 1.32], ["Si", 9.42, -12.14, -6.78], ["Si", 1.33, -17.56, -9.47], ["Si", 4.01, -20.23, -6.77], ["Si", 6.71, -17.49, -4.09], ["Si", -1.41, -9.41, 4.02], ["Si", 9.41, -14.82, -4.1], ["Si", 1.32, -20.24, -6.77], ["Si", -6.75, -12.15, 1.35], ["Si", 4.01, -17.52, -6.75], ["Si", 6.71, -20.21, -4.11], ["Si", 4.02, -9.44, -9.45], ["Si", 9.4, -17.53, -4.09], ["Si", 12.08, -14.83, -1.4], ["Si", 12.1, -14.83, -4.08], ["Si", 4.02, -20.24, -4.07], ["Si", -1.34, -14.88, -12.18], ["Si", 1.31, -12.15, -9.46], ["Ni", -0.03, -16.23, -10.81], ["Ni", 2.64, -13.54, -10.78], ["Ni", 5.4, -10.76, -10.75], ["Ni", -0.02, -18.89, -8.12], ["Ni", 2.67, -16.2, -8.12], ["Ni", 5.35, -13.48, -8.13], ["Ni", 8.04, -10.75, -8.07], ["Ni", 2.67, -18.89, -5.42], ["Ni", 5.34, -16.15, -5.42], ["Ni", 8.02, -13.43, -5.4], ["Ni", 5.38, -18.84, -2.78], ["Ni", 8.07, -16.15, -2.75], ["Ni", 10.75, -13.47, -2.75], ["Ni", -2.71, -13.59, -10.89], ["Ni", -2.72, -16.19, -8.11], ["Ni", 0.01, -13.54, -8.08], ["Ni", 2.67, -10.8, -8.12], ["Ni", 5.35, -8.08, -8.1], ["Ni", -0.03, -16.19, -5.43], ["Ni", 2.69, -13.49, -5.42], ["Ni", 5.34, -10.77, -5.43], ["Ni", -0.08, -18.85, -2.79], ["Ni", 2.67, -16.18, -2.73], ["Ni", 5.36, -13.46, -2.72], ["Ni", 8.06, -10.77, -2.74], ["Ni", 5.4, -16.14, -0.09], ["Ni", 8.06, -13.46, -0.05], ["Ni", -5.46, -13.55, -8.07], ["Ni", -2.75, -10.79, -8.09], ["Ni", -2.72, -13.5, -5.42], ["Ni", 0.03, -10.85, -5.37], ["Ni", 2.66, -8.1, -5.41], ["Ni", -2.74, -16.18, -2.74], ["Ni", -0.03, -13.5, -2.74], ["Ni", 2.69, -10.79, -2.72], ["Ni", 5.38, -8.09, -2.72], ["Ni", 0.0, -16.14, -0.07], ["Ni", 2.67, -13.47, -0.03], ["Ni", 5.37, -10.78, -0.04], ["Ni", 5.33, -13.51, 2.62], ["Ni", 8.05, -10.76, 2.59], ["Ni", -5.38, -10.84, -5.38], ["Ni", -2.71, -8.11, -5.4], ["Ni", -5.4, -13.49, -2.73], ["Ni", -2.72, -10.79, -2.73], ["Ni", 0.0, -8.11, -2.73], ["Ni", 2.7, -5.42, -2.68], ["Ni", -2.79, -13.52, -0.08], ["Ni", -0.02, -10.79, -0.11], ["Ni", 2.72, -8.04, -0.05], ["Ni", -2.77, -16.14, 2.7], ["Ni", -0.07, -13.51, 2.63], ["Ni", 2.75, -10.78, 2.66], ["Ni", 5.38, -8.09, 2.68], ["Ni", 5.34, -10.74, 5.41], ["Ni", -8.08, -10.78, -2.74], ["Ni", -5.45, -8.15, -2.65], ["Ni", -2.6, -5.43, -2.65], ["Ni", -5.41, -10.81, 0.0], ["Ni", -2.73, -8.12, -0.01], ["Ni", -0.04, -5.43, -0.02], ["Ni", -5.41, -13.5, 2.71], ["Ni", -2.78, -10.76, 2.71], ["Ni", -0.1, -8.08, 2.67], ["Ni", 2.77, -5.38, 2.7], ["Ni", -2.71, -13.48, 5.38], ["Ni", -0.09, -10.71, 5.37], ["Ni", 2.71, -8.12, 5.42], ["Ni", -10.78, -8.13, -2.69]]}, "notes_on_the_results": {"doubts": ["In r²SCAN, PBEsol and LDA a higher range of η moves the value by over 20%."]}, "run_times": ["relaxations with the learned potential PET-MAD, and not DFT, 4 runs (207 atoms): 20 to 50 s each on 4 vCPUs (AMD EPYC, Intel Xeon).", "PBEsol test for moments, in VASP, 4 runs (207 atoms): 1,021 to 1,670 s each on 32 vCPUs (AMD EPYC, Intel Xeon).", "PBEsol relaxation, in VASP, 4 runs (207 atoms): 783 to 1,700 s each on 32 vCPUs (AMD EPYC, Intel Xeon).", "r²SCAN single point with optical matrix elements, in VASP, 6 runs (207 atoms): 1,593 to 3,221 s each on 32 vCPUs (AMD EPYC, Intel Xeon).", "PBEsol single point with optical matrix elements, in VASP, 6 runs (207 atoms): 1,306 to 1,651 s each on 32 vCPUs (AMD EPYC, Intel Xeon).", "LDA single point with optical matrix elements, in VASP, 6 runs (207 atoms): 1,118 to 2,445 s each on 32 vCPUs (AMD EPYC, Intel Xeon)."]}